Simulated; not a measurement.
{"formula": "GeSi", "space_group": "F-43m", "property": "point defect", "of": {"defect": "O on Ge's site"}, "method": {"name": "HSE06 supercell at one k-point, with the atoms relaxed from where r²SCAN left them after a search in PBEsol, and corrected for its size, with r²SCAN's changes of energy in a larger supercell of 128 atoms", "program": "VASP 6.6.1, with our DFT code for the band gap and the permittivities, and pydefect 0.10.1 for the correction", "known_error": "This sort of defect wasn't checked systematically, but donors' levels deeper than 0.1 eV were 0.3 eV from measured ones on average, and anion vacancies' 0.5 eV; those tests had no larger supercell and no relaxation in the hybrid. This method failed a later check on impurities of many sorts, though it would have passed without the cases in Ge. It missed 11 of 52 measured levels, and we allowed at most a fifth. With each missed one put at a band edge, it was off by 17% of the gap on average, and a guess of mid-gap by 24%. That leaves out 54 more, which it hadn't settled or hadn't been run for. Of the 33 in hosts other than Ge it missed 2, and was off by 9%, against that guess's 24%."}, "notes": ["Only the nearest neighbours are listed, so longer bonds may be left out."], "caution": "Some of these results are doubtful; see the notes after them.", "structure": {"cell": {"a": 5.545}, "sites": [["Ge", "4a", 0, 0, 0], ["Si", "4c", 0.25, 0.25, 0.25]], "relaxed_in": "r²SCAN", "starting_structure": "a calculated one from the Materials Project"}, "values": {"host_band_gap_eV": 1.1}, "ground_state": {"method": "r²SCAN", "program": "our DFT code", "energy_above_hull_meV_per_atom": 13, "magnetic_order": "none"}, "notes_on_the_results": {"notes": ["Charges from +2 to −4 were calculated, in a supercell of 54 atoms whose images lie 11.8 Å apart. There, at one mean-value k-point, away from Γ, VASP relaxed 26 defect structures with PBEsol, and then, with r²SCAN, the best at each charge that the defect held. A relaxation stops, often at its first step in the second functional, once it is predicted to gain under 4 meV more in the first or 8 meV in the second, and that gain is counted. One that runs out of steps may have up to 50 meV left. The size correction (after Kumagai and Oba) uses a static permittivity of 13.0.", "VASP then relaxed the perfect cell and five of the defect's structures in HSE06, on the same lattice. The perfect cell's atoms hardly moved. The valence-band top is the perfect cell's highest level, moved by r²SCAN's step from its k-point to the true top, and the gap of 1.1 eV is HSE06's by our DFT code.", "The study in r²SCAN has these doubts. At a charge of −1 the search missed a lower structure, that of the next charge, so its energy and levels aren't settled. That charge may be the lowest in mid-gap, so the energy there isn't settled. By a count of its electrons it could be a donor, but no run at a positive charge gave a state that is counted. r²SCAN's valence band lies above HSE06's, and may cover a donor level. So any level near that band may be wrong, and a positive charge may be stable. The hybrid started only from its structures, so a level beside a charge of −1 isn't settled here either.", "At a charge of −1 the relaxation missed a lower structure, that of the next charge, so its levels aren't settled.", "With r²SCAN, VASP also relaxed the states that are stable or nearly so in a larger supercell, of 128 atoms whose images lie 15.7 Å apart, and corrected them likewise. That changed their energies by −0.02 eV at 0, −0.18 eV at −1 and +0.26 eV at −2. HSE06 wasn't run in that cell, and its energies at those charges are given the same changes. A still larger cell might move a level by up to as much again, either way.", "As the Fermi level rises through the gap, the defect's charge seems to go from 0 to −2. (0/−2) isn't settled, and came out 0.83 eV above the valence-band top and 0.27 eV below the conduction-band bottom. It takes more than one electron at once, but there the charge −1 lies 0.03 eV higher, so near that a negative U isn't shown. No positive state was found to be stable in the gap.", "Counting from the valence-band top, the study from r²SCAN's energies, in the same gap, has (0/−2) at 0.76 eV. Not all of that study's levels are settled.", "At a charge of 0, it has 2 Si at 1.70 Å, where Ge had 4 Si at 2.40 Å (of which 2 Si are now 3.08 Å away), and lies 1.0 Å off the site. At a charge of −2, it has 2 Si at 1.67 Å, where Ge had 4 Si at 2.40 Å (of which 2 Si are now 3.02 to 3.05 Å away), and lies 1.3 Å off the site.", "The defect's own relaxation in HSE06 gained 0.01 eV at 0, 0.01 eV at −1, 0.04 eV at −2, 0.02 eV at −3 and 0.02 eV at −4.", "The following capture's numbers are only for information, and aren't settled, since one of its two states isn't counted as stable. At a charge of −2 the defect can capture a hole from the valence-band top, which frees 0.80 eV. Its luminescence isn't settled, since with the atoms held the charge of −1 came out below its relaxed state, so these numbers are only for information. The relaxation is −0.22 eV within the cell, and −0.23 eV with the correction for its size, which would put the emission's peak at 1.03 eV. This capture is at the level (−1/−2), 0.80 eV above the valence-band top and 0.30 eV below the conduction-band bottom. That isn't among the levels above, since the state at a charge of −1 misses being stable by 0.03 eV where it comes nearest. In that state, with one unpaired electron and 59% of the atoms' spin on two Si, it has 2 Si at 1.69 Å, where Ge had 4 Si at 2.40 Å (of which 2 Si are now 3.00 to 3.07 Å away), and lies 1.1 Å off the site.", "That near the conduction-band bottom, and at so high a charge, (0/−2) may not lie in the gap at all, given the error of the correction for the cell's size.", "Another form of this crystal is 5 meV per atom lower, so this one may be unstable to a distortion that this supercell can't hold.", "No functional gave this defect settled charges or levels, so there are none to compare.", "Across a series of dopants on Ge's site in this crystal, r²SCAN, HSE06 and DD-RSH-CAM mostly agree on the trend of the levels that all three give as values. Among 18 dopants, 131 pairs of those levels have the same charges and lie at least 5% of the gap apart in some functional, and all three put 125 of these pairs in the same order. That leaves out any level that one of them doesn't settle, on which they may agree less. On whether a dopant can turn positive, negative, both or neither anywhere in the gap, they agree for 22 of the 24 whose stable charges all three give.", "The remaining notes are on the crystal's structure and ground state.", "At its size, the gap in r²SCAN is typically 20 to 40% too narrow, by our tests, and can be under half the real one."]}, "run_times": {"this_property": ["Our DFT code, r²SCAN single point (2 atoms, 6×6×6 k-mesh): 2 s on 4 vCPUs (AMD EPYC 9R05).", "Our DFT code, HSE06 single point with band energies (2 atoms, 7×7×7 k-mesh, bands at 3 k-points): 6 s on 16 vCPUs (AMD EPYC).", "Our DFT code, r²SCAN single point with band energies (2 atoms, 432 k-points, bands at 4 k-points): 3 s on 4 vCPUs (Intel Xeon 6975P-C).", "Our DFT code, r²SCAN DFPT Γ-point phonons, permittivity and Born charges with their ground state (2 atoms, 7×7×7 k-mesh, 10×10×10 k-mesh for the density and further k-points of its own for the field's response): 12 s on 4 vCPUs (Intel Xeon 6975P-C).", "pydefect, finite-size charge corrections, 33 runs: 1 to 4 s each on 4 vCPUs, summing to 64 s.", "Its runs, timed or not, include those on the perfect crystal, and the semilocal search for the defect's structures."]}}